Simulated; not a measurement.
{"material": "amorphous SiO₂/largely crystalline HfO₂ with an oxide layer of Ba, at 10.9×10¹⁴ cations/cm²", "family": "thinner and thicker dipole layers between amorphous silica and largely crystalline hafnia", "design": {"dopant": "Ba", "codopant": null, "share": 50, "cations": 12}, "added_cations_1e14_per_cm2": {"Ba": 10.88}, "method": "Learned potentials made this structure. NEP89 quenched the two films, and PET-MAD relaxed them, and then, with every mass set to 25 u, melted the middle of the stack at 5000 K, held it at 3200 K for 4.5 ps, cooled it to 1400 K in 9 ps and then to 100 K, and relaxed it. r²SCAN at 500 eV (PAW, Γ point, dipole correction) then relaxed it for up to 12 steps, towards 0.12 eV/Å. Atoms tagged 0 stayed where the potentials put them, and those tagged 2 moved as one body. The undoped stacks' and crystalline oxides' values were calculated beforehand in the DFT code, with the same PAW files. A threshold shift is the vacuum step of a blank, which is the same stack with a layer of HfO₂, less this stack's. The blank's layer has as many cations as this one. What HSE06 adds to the blank is taken from a blank with eight. No cell was tested for whether bonds still join the silica to the hafnia.", "check_against_measurements": "At this dose the method failed its check. With La, Al and Y, mean shifts from the blank were 0.37 V off, where predicting no shift gives 0.29, though the three came out in the measured order. From the stack with no layer, which wasn't the check's zero, they were 0.20 V off. The measured values were interpolated or scaled from other doses, and the other elements and quantities are unchecked at this one. No measured shift was compared for Ba.", "limits": "There is no silicon channel, gate metal or fixed charge, and the layer was put at the interface by hand. The potentials have no explicit long-range electrostatics. PET-MAD's energies favour large dipoles more than r²SCAN's do, so it probably exaggerates differences between layers. The slab's free faces can set its gap. The melt's height is fixed by an assumed volume for each oxide, which the added thickness mostly repeats.", "note": "This is one small glass. Its step scatters from glass to glass by 0.6 to 1.2 V, depending on the layer, so only the mean of many is a prediction. A state's shares are as the DFT code divides it among the atoms, and another division would give other shares.", "zero_of_the_shifts": "The blank only adds HfO₂ to HfO₂, which should shift nothing, yet its vacuum step lies 0.41 ± 0.05 V from that of the stack with no layer, for an unknown cause. So the zero of these shifts is unsure by about that much, and those from the blank were mostly more negative than the measured ones.", "threshold_shift_of_all_cells_V": {"mean": -1.905, "standard_error": 0.092, "cells": 128, "mean_from_the_stack_with_no_layer": -1.495}, "r2SCAN": {"vacuum_step_hafnia_less_silica_eV": 0.542, "slab_gap_eV": 3.191, "highest_filled_state_shares": {"O": 0.91, "Si": 0.0, "Hf": 0.01, "Ba": 0.08}, "lowest_empty_state_shares": {"O": 0.65, "Si": 0.17, "Hf": 0.01, "Ba": 0.17}, "threshold_shift_V": -2.415, "largest_force_left_eV_per_angstrom": 0.189, "dopants": {"Ba": {"effective_coordination_number": 5.57, "oxygen_bond_angstrom": 2.707, "share_of_its_oxygens_on_Si": 0.5, "share_of_its_oxygens_on_Hf": 0.48}}, "Si_O_Si_bridges": 43, "oxygens_on_one_Si": 10, "O_O_bonds": 0}, "structure_from_the_learned_potentials": {"cell_angstrom": [10.5, 10.5, 31.0], "elements": "O O O O Si O O Si O Si O Si O O O O O Si Si O O Si Si Si O Si O O O Si O O O Si Si O O O Si O Si O O Si O Si O O Si O O O O O Si O O O O O O Si O Si Si O O O Si O O Si O O Hf O O O O O Hf O Hf Hf O O O Hf Hf O Hf Hf O O Hf Hf O O O O O O O O O Hf O O Hf Hf O O O O O O O Hf O O O Hf Hf Hf O Hf Hf O O O Hf O O O Hf O O O Hf O Hf O Hf O Ba Ba O O O O O O O O Ba Ba Ba Ba O O Ba Ba Ba Ba O O Ba Ba", "tags": "111010101100111010101010011111110101000001110000000000011001110011110001112212122212112122222111111122121221212212112121112111222212211221112122111111111111111111111111", "positions_angstrom": [[3.9, 5.556, 11.779], [7.766, 8.14, 9.724], [9.442, 8.156, 15.306], [5.884, 2.443, 5.474], [9.191, 7.17, 14.085], [0.564, 1.267, 5.389], [5.164, 3.624, 10.516], [8.22, 1.629, 8.274], [8.907, 5.948, 9.222], [3.718, 4.392, 10.674], [4.979, 0.571, 7.24], [3.121, 4.092, 7.657], [6.961, 2.399, 11.987], [0.684, 8.299, 10.304], [7.59, 7.276, 13.486], [8.508, 2.124, 5.235], [0.235, 5.948, 11.287], [9.2, 8.319, 5.852], [1.522, 7.748, 8.928], [8.0, 7.351, 5.246], [5.823, 0.959, 9.901], [5.835, 0.018, 8.493], [6.307, 8.325, 13.808], [1.862, 1.843, 8.752], [3.276, 1.653, 5.606], [4.53, 7.648, 9.034], [8.574, 1.929, 9.807], [3.277, 4.784, 9.157], [2.588, 3.447, 11.437], [3.532, 6.511, 13.055], [9.863, 2.412, 12.073], [1.009, 6.197, 8.819], [7.012, 6.582, 7.523], [10.377, 5.505, 9.748], [3.934, 6.487, 6.144], [3.0, 8.003, 9.575], [9.583, 1.3, 7.471], [5.411, 6.386, 5.45], [4.66, 1.943, 6.424], [0.157, 7.94, 5.202], [6.974, 6.236, 5.921], [2.24, 7.46, 12.44], [3.077, 1.575, 9.808], [9.981, 2.509, 10.521], [1.915, 0.639, 7.66], [9.534, 1.0, 5.868], [1.792, 3.168, 7.789], [2.84, 7.321, 5.285], [8.152, 7.243, 8.483], [7.395, 0.229, 8.086], [2.162, 9.77, 5.399], [4.149, 7.168, 7.586], [7.429, 4.682, 5.603], [3.195, 5.057, 6.369], [1.643, 8.293, 5.782], [4.418, 1.625, 11.971], [5.322, 6.751, 10.017], [9.048, 9.944, 5.6], [7.467, 2.858, 7.516], [6.191, 8.61, 15.366], [0.615, 1.608, 9.764], [5.702, 2.15, 11.09], [4.41, 3.12, 7.513], [1.981, 0.748, 6.014], [2.848, 1.824, 11.461], [10.269, 3.933, 9.796], [5.231, 9.129, 8.954], [2.063, 0.763, 12.313], [7.337, 3.072, 5.908], [9.196, 7.953, 7.454], [1.437, 8.235, 7.379], [0.736, 7.429, 11.742], [1.022, 4.523, 17.223], [0.392, 8.424, 22.087], [2.191, 0.481, 25.37], [0.438, 6.88, 25.794], [5.801, 8.678, 19.938], [2.194, 9.728, 23.786], [7.325, 3.13, 22.11], [5.692, 9.735, 23.782], [9.19, 0.482, 25.368], [5.691, 7.208, 23.983], [9.377, 9.775, 21.587], [5.691, 0.485, 25.366], [7.269, 6.925, 18.34], [9.096, 8.401, 20.089], [5.691, 1.958, 23.976], [5.482, 3.063, 17.679], [7.442, 8.322, 24.266], [7.442, 4.44, 25.739], [5.691, 5.735, 25.371], [0.443, 3.068, 24.268], [3.942, 4.439, 25.742], [3.464, 7.075, 18.285], [7.337, 7.101, 20.328], [7.081, 1.963, 20.235], [7.424, 8.412, 22.125], [0.076, 0.453, 20.698], [4.401, 1.78, 16.766], [3.982, 4.456, 17.739], [0.441, 4.438, 25.739], [9.192, 7.203, 23.973], [0.469, 3.156, 22.153], [7.444, 6.882, 25.793], [2.365, 6.311, 20.633], [7.442, 3.072, 24.265], [2.191, 7.201, 23.98], [2.74, 9.076, 16.273], [3.94, 8.32, 24.27], [9.114, 4.338, 21.536], [7.442, 9.69, 25.741], [0.44, 9.687, 25.736], [8.836, 3.087, 19.932], [2.191, 1.951, 23.978], [5.854, 3.564, 19.803], [6.816, 1.468, 18.328], [3.939, 6.88, 25.798], [5.704, 4.482, 21.604], [9.192, 1.954, 23.978], [5.281, 6.22, 20.672], [3.862, 3.62, 22.109], [3.931, 7.68, 20.23], [3.941, 3.071, 24.268], [0.219, 7.072, 20.557], [0.266, 5.614, 21.909], [1.968, 4.463, 21.68], [2.191, 5.731, 25.371], [5.691, 4.486, 23.784], [3.941, 1.631, 25.794], [3.943, 9.689, 25.743], [2.325, 5.234, 18.487], [7.44, 1.632, 25.791], [9.189, 9.731, 23.783], [4.076, 8.697, 22.036], [5.879, 9.793, 21.655], [9.192, 4.48, 23.782], [0.441, 1.629, 25.797], [2.853, 9.349, 19.471], [1.817, 8.655, 17.914], [1.932, 3.754, 19.812], [9.191, 5.734, 25.365], [5.242, 0.985, 20.912], [0.442, 8.317, 24.265], [2.194, 4.48, 23.786], [5.133, 6.334, 16.405], [8.263, 2.905, 14.266], [10.245, 2.042, 15.507], [6.42, 9.536, 12.769], [9.167, 5.836, 20.041], [0.358, 9.942, 17.574], [9.502, 5.606, 14.251], [6.686, 4.039, 16.472], [7.453, 5.589, 21.743], [10.1, 7.956, 12.784], [1.282, 3.994, 14.784], [4.92, 10.063, 17.352], [0.302, 1.954, 18.488], [2.469, 0.57, 21.511], [4.89, 7.477, 13.237], [3.202, 5.77, 14.388], [7.02, 5.661, 11.272], [8.412, 10.001, 11.249], [4.072, 9.529, 11.621], [0.872, 10.342, 14.917], [0.791, 6.987, 18.571], [7.694, 0.336, 21.258], [8.462, 9.106, 17.493], [8.918, 5.112, 17.578]]}, "structure_after_r2SCAN": {"cell_angstrom": [10.5, 10.5, 31.0], "elements": "O O O O Si O O Si O Si O Si O O O O O Si Si O O Si Si Si O Si O O O Si O O O Si Si O O O Si O Si O O Si O Si O O Si O O O O O Si O O O O O O Si O Si Si O O O Si O O Si O O Hf O O O O O Hf O Hf Hf O O O Hf Hf O Hf Hf O O Hf Hf O O O O O O O O O Hf O O Hf Hf O O O O O O O Hf O O O Hf Hf Hf O Hf Hf O O O Hf O O O Hf O O O Hf O Hf O Hf O Ba Ba O O O O O O O O Ba Ba Ba Ba O O Ba Ba Ba Ba O O Ba Ba", "tags": "111010101100111010101010011111110101000001110000000000011001110011110001112212122212112122222111111122121221212212112121112111222212211221112122111111111111111111111111", "positions_angstrom": [[3.674, 5.781, 11.623], [7.794, 8.185, 9.688], [9.118, 8.063, 15.017], [5.884, 2.443, 5.474], [8.804, 7.295, 13.681], [0.564, 1.267, 5.389], [5.075, 3.706, 10.541], [8.22, 1.629, 8.274], [8.879, 5.916, 9.166], [3.655, 4.533, 10.635], [4.979, 0.571, 7.24], [3.121, 4.092, 7.657], [6.891, 2.427, 11.9], [0.627, 8.357, 10.142], [7.241, 7.592, 13.102], [8.508, 2.124, 5.235], [0.144, 6.014, 11.208], [9.2, 8.319, 5.852], [1.54, 7.711, 8.897], [8.0, 7.351, 5.246], [5.758, 1.022, 9.849], [5.835, 0.018, 8.493], [5.924, 8.49, 13.633], [1.862, 1.843, 8.752], [3.276, 1.653, 5.606], [4.582, 7.597, 9.055], [8.555, 1.947, 9.794], [3.266, 4.843, 9.095], [2.514, 3.578, 11.379], [3.181, 6.614, 12.937], [9.876, 2.4, 12.008], [0.998, 6.17, 8.767], [7.012, 6.582, 7.523], [10.35, 5.496, 9.683], [3.934, 6.487, 6.144], [3.014, 7.922, 9.572], [9.583, 1.3, 7.471], [5.411, 6.386, 5.45], [4.66, 1.943, 6.424], [0.157, 7.94, 5.202], [6.974, 6.236, 5.921], [1.959, 7.637, 12.347], [3.055, 1.64, 9.824], [9.985, 2.49, 10.466], [1.915, 0.639, 7.66], [9.534, 1.0, 5.868], [1.792, 3.168, 7.789], [2.84, 7.321, 5.285], [8.152, 7.243, 8.483], [7.395, 0.229, 8.086], [2.162, 9.77, 5.399], [4.149, 7.168, 7.586], [7.429, 4.682, 5.603], [3.195, 5.057, 6.369], [1.643, 8.293, 5.782], [4.339, 1.714, 11.968], [5.415, 6.661, 9.966], [9.048, 9.944, 5.6], [7.467, 2.858, 7.516], [5.94, 8.733, 15.197], [0.589, 1.576, 9.702], [5.599, 2.198, 11.043], [4.41, 3.12, 7.513], [1.981, 0.748, 6.014], [2.792, 1.977, 11.464], [10.28, 3.924, 9.758], [5.224, 9.129, 8.97], [1.918, 0.97, 12.286], [7.337, 3.072, 5.908], [9.196, 7.953, 7.454], [1.437, 8.235, 7.379], [0.518, 7.548, 11.586], [0.409, 4.324, 16.448], [-0.281, 8.187, 21.334], [1.492, 0.219, 24.614], [-0.26, 6.617, 25.038], [5.111, 8.388, 19.22], [1.496, 9.465, 23.03], [6.623, 2.861, 21.36], [4.993, 9.473, 23.027], [8.491, 0.22, 24.612], [4.993, 6.946, 23.227], [8.669, 9.513, 20.881], [4.992, 0.222, 24.611], [6.655, 6.76, 17.634], [8.422, 8.137, 19.394], [4.992, 1.696, 23.221], [4.886, 2.962, 17.003], [6.744, 8.059, 23.51], [6.743, 4.177, 24.984], [4.992, 5.472, 24.615], [-0.256, 2.805, 23.512], [3.244, 4.176, 24.987], [2.785, 6.856, 17.578], [6.669, 6.837, 19.626], [6.459, 1.721, 19.501], [6.72, 8.154, 21.369], [-0.688, 0.207, 19.958], [4.112, 1.629, 15.878], [3.375, 4.268, 17.03], [-0.258, 4.175, 24.984], [8.493, 6.941, 23.218], [-0.212, 2.895, 21.38], [6.746, 6.619, 25.037], [1.693, 6.047, 19.916], [6.743, 2.809, 23.51], [1.492, 6.938, 23.224], [2.227, 8.977, 15.629], [3.241, 8.057, 23.514], [8.444, 4.104, 20.81], [6.743, 9.427, 24.985], [-0.259, 9.424, 24.981], [8.167, 2.848, 19.238], [1.493, 1.688, 23.223], [5.171, 3.265, 19.097], [6.349, 1.275, 17.546], [3.24, 6.618, 25.042], [5.014, 4.214, 20.879], [8.494, 1.691, 23.223], [4.598, 5.926, 19.898], [3.173, 3.339, 21.352], [3.241, 7.4, 19.549], [3.242, 2.808, 23.512], [-0.443, 6.817, 19.831], [-0.399, 5.364, 21.18], [1.289, 4.191, 20.928], [1.492, 5.468, 24.616], [4.992, 4.224, 23.029], [3.242, 1.368, 25.038], [3.244, 9.426, 24.987], [1.682, 5.014, 17.727], [6.741, 1.37, 25.036], [8.49, 9.468, 23.027], [3.38, 8.438, 21.302], [5.178, 9.542, 20.899], [8.493, 4.218, 23.026], [-0.258, 1.366, 25.042], [2.193, 9.089, 18.776], [1.21, 8.427, 17.182], [1.273, 3.533, 19.034], [8.492, 5.471, 24.61], [4.545, 0.637, 19.95], [-0.257, 8.054, 23.509], [1.495, 4.217, 23.031], [4.673, 6.285, 15.976], [6.957, 1.841, 14.535], [9.372, 1.833, 15.124], [5.948, 9.801, 12.704], [8.504, 5.586, 19.306], [-0.128, 9.842, 16.958], [8.98, 5.72, 13.552], [6.138, 3.938, 15.864], [6.764, 5.324, 21.011], [9.802, 8.135, 12.492], [0.469, 3.825, 13.973], [4.273, 9.982, 17.039], [-0.425, 1.85, 17.784], [1.716, 0.3, 20.76], [4.516, 7.601, 13.216], [2.694, 5.747, 14.127], [7.139, 5.395, 11.393], [8.063, 10.074, 11.242], [3.677, 9.629, 11.551], [0.41, 10.386, 14.449], [0.123, 6.767, 17.838], [6.982, 0.078, 20.535], [7.901, 9.127, 17.051], [8.414, 5.143, 16.734]]}, "run_times": ["melt and quench of 2 cells with the learned potential PET-MAD, 64 runs (168 atoms): 2,013 to 5,289 s each on 4 vCPUs (AMD EPYC, Intel Xeon).", "r²SCAN relaxation, 127 runs (168 atoms): 137 to 1,746 s each on 16 vCPUs (AMD EPYC, Intel Xeon).", "HSE06 single point, 4 runs (168 atoms): 495 to 1,125 s each on 16 vCPUs (AMD EPYC, Intel Xeon).", "r²SCAN relaxation (168 atoms): 643 s on 16 vCPUs (AMD EPYC)."]}